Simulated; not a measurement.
{"material": "amorphous SiO₂/largely crystalline HfO₂ with an oxide layer of 50% Dy and 50% Ge", "family": "dipole layers between amorphous silica and largely crystalline hafnia", "design": {"dopant": "Ge", "codopant": "Dy", "share": 50}, "added_cations_1e14_per_cm2": {"Dy": 3.63, "Ge": 3.63}, "method": "Learned potentials made this structure. NEP89 quenched the two films, and PET-MAD relaxed them, and then, with every mass set to 25 u, melted the middle of the stack at 5000 K, held it at 3200 K for 4.5 ps, cooled it to 1400 K in 9 ps and then to 100 K, and relaxed it. r²SCAN in our DFT code at 500 eV (PAW, Γ point, dipole correction) then relaxed it for up to 12 steps, towards 0.12 eV/Å. Atoms tagged 0 stayed where the potentials put them, and those tagged 2 moved as one body. The undoped stacks' and crystalline oxides' values were calculated beforehand in our DFT code, with the same PAW files. A threshold shift is the vacuum step of a blank, which is the same stack with a layer of HfO₂, less this stack's. The learned potential is poor for open 4f shells, so it melted Y in place of Dy, and only the DFT relaxation tells the two apart. There Dy is trivalent, with its 4f electrons held in the core, so their levels are left out of the gap.", "check_against_measurements": "This method missed its check: for six elements, differences between mean shifts were 0.32 V off, where 0.25 was allowed and predicting no change gives 0.44. That supports a large change's direction, and not its size. The other quantities are unchecked. Measured with Dy alone, in other stacks: about −0.25 V from a 1 nm cap, of which an unknown share reached the interface (Van Elshocht et al., Journal of Vacuum Science and Technology B 27, 209, 2009). No measured shift was compared for Ge.", "limits": "There is no silicon channel, gate metal or fixed charge, and the layer was put at the interface by hand. The potentials have no explicit long-range electrostatics. PET-MAD's energies favour large dipoles more than r²SCAN's do, so it probably exaggerates differences between layers. The slab's free faces can set its gap. The melt's height is fixed by an assumed volume for each oxide, which the added thickness mostly repeats.", "note": "This is one small glass. Its step scatters from glass to glass by 0.6 to 1.2 V, depending on the layer, so only the mean of many is a prediction. A state's shares are as our DFT code divides it among the atoms, and another division would give other shares.", "caution": "Some of these results are doubtful; see the notes after them.", "zero_of_the_shifts": "The blank only adds HfO₂ to HfO₂, which should shift nothing, yet its vacuum step lies 0.26 ± 0.05 V from that of the stack with no layer, for an unknown cause. So the zero of these shifts is unsure by about that much, and those from the blank were mostly more negative than the measured ones. This layer's mean shift is negative from the blank and positive from the stack with no layer, so the calculation doesn't show which way it moves a threshold.", "threshold_shift_of_all_cells_V": {"mean": -0.188, "standard_error": 0.068, "cells": 127, "mean_from_the_stack_with_no_layer": 0.074}, "r2SCAN": {"vacuum_step_hafnia_less_silica_eV": -0.666, "slab_gap_eV": 4.32, "highest_filled_state_shares": {"Si": 0.0, "O": 0.95, "Hf": 0.03, "Ge": 0.0, "Dy": 0.01}, "lowest_empty_state_shares": {"Si": 0.12, "O": 0.62, "Hf": 0.07, "Ge": 0.14, "Dy": 0.05}, "threshold_shift_V": -1.2, "largest_force_left_eV_per_angstrom": 0.13, "dopants": {"Dy": {"effective_coordination_number": 5.52, "oxygen_bond_angstrom": 2.254, "share_of_its_oxygens_on_Si": 0.16, "share_of_its_oxygens_on_Hf": 0.63}, "Ge": {"effective_coordination_number": 4.37, "oxygen_bond_angstrom": 1.779, "share_of_its_oxygens_on_Si": 0.44, "share_of_its_oxygens_on_Hf": 0.31}}, "Si_O_Si_bridges": 42, "oxygens_on_one_Si": 11, "O_O_bonds": 0}, "structure_from_the_learned_potentials": {"cell_angstrom": [10.5, 10.5, 29.0], "elements": "Si O O O O Si O Si O O O O O O O O Si O O O O Si Si O Si Si Si Si O O O O O O O O O Si O O O Si Si O O O Si O Si Si Si Si O O Si O O O O O O O Si Si O O Si Si O Si O O O O O O O Hf O O O O O O Hf Hf Hf Hf Hf Hf Hf O O Hf Hf Hf Hf Hf Hf Hf Hf Hf Hf O O O O O Hf O O O Hf O O Hf O O O O O O O O O O O O O Hf O O Hf O O O O O Hf O O O O O O Ge O O O O Dy O O Dy O O Ge O Ge Dy Ge O O O Dy O", "tags": "0000011001100101111111111000100010000001101111100111010010010100111111102211121211121211122221211111122122122111212211122212221222112222111221121111111111111111111111", "positions_angstrom": [[9.438, 1.567, 7.268], [3.667, 6.087, 7.427], [10.252, 8.343, 5.647], [7.912, 2.169, 7.42], [0.241, 3.894, 8.549], [1.195, 7.935, 13.911], [1.492, 0.311, 15.525], [0.986, 3.529, 7.175], [6.335, 0.138, 7.182], [7.92, 3.858, 13.062], [3.317, 6.012, 11.482], [3.45, 8.221, 8.95], [4.907, 9.695, 5.29], [1.173, 2.093, 10.682], [9.073, 8.654, 8.146], [3.459, 2.666, 11.714], [1.78, 5.64, 11.767], [5.783, 1.823, 9.053], [1.09, 5.79, 10.298], [3.82, 0.624, 14.372], [5.684, 6.903, 12.112], [4.881, 5.974, 11.061], [6.66, 1.825, 10.39], [1.228, 6.756, 12.822], [10.312, 5.03, 9.645], [6.342, 1.71, 7.537], [2.511, 9.424, 8.36], [1.383, 8.343, 5.851], [7.477, 7.597, 14.154], [2.467, 2.821, 7.298], [5.47, 8.047, 7.231], [5.261, 2.635, 6.721], [7.582, 3.15, 10.395], [9.355, 0.16, 6.487], [1.267, 4.969, 6.501], [10.402, 2.577, 6.412], [9.43, 6.233, 8.887], [3.481, 10.419, 5.702], [10.253, 1.352, 8.662], [1.833, 10.326, 9.479], [5.208, 6.467, 9.524], [2.72, 5.62, 6.181], [2.25, 0.281, 14.139], [9.594, 4.435, 10.966], [5.324, 4.435, 11.256], [8.281, 2.103, 16.008], [1.902, 2.588, 12.04], [7.583, 8.795, 5.902], [6.082, 9.27, 6.367], [4.896, 3.174, 12.192], [5.236, 10.425, 14.604], [8.96, 7.67, 9.396], [2.229, 6.995, 5.417], [7.611, 0.51, 10.402], [9.071, 9.065, 6.558], [2.196, 9.582, 5.132], [0.249, 0.85, 18.001], [1.453, 8.596, 7.457], [3.56, 4.339, 5.514], [8.486, 8.009, 10.794], [3.37, 10.364, 7.342], [10.178, 10.352, 10.834], [4.518, 7.212, 8.239], [3.714, 2.834, 6.201], [5.312, 9.173, 13.593], [8.217, 10.029, 12.7], [8.805, 0.395, 11.494], [8.572, 3.391, 11.664], [1.648, 1.444, 13.16], [0.617, 0.798, 9.908], [5.826, 1.899, 11.772], [3.457, 1.497, 5.271], [0.312, 9.886, 21.842], [3.816, 2.112, 22.05], [7.316, 3.414, 18.344], [6.49, 0.98, 14.366], [6.635, 4.698, 15.593], [7.315, 0.64, 23.43], [5.486, 3.494, 20.142], [7.311, 9.886, 21.843], [3.758, 3.567, 18.122], [2.078, 5.997, 20.051], [2.06, 3.438, 20.128], [5.563, 7.047, 23.861], [9.021, 2.259, 18.399], [3.814, 0.639, 23.429], [6.949, 3.047, 14.657], [7.331, 4.884, 19.688], [0.263, 10.139, 19.781], [2.063, 8.478, 22.326], [9.064, 3.231, 22.346], [9.062, 4.605, 23.815], [2.065, 1.79, 23.866], [8.994, 7.538, 18.512], [5.564, 8.477, 22.326], [7.25, 10.125, 19.751], [2.016, 2.154, 18.513], [5.441, 2.266, 18.352], [3.876, 4.888, 19.702], [2.172, 7.436, 18.645], [3.806, 10.143, 19.708], [7.313, 5.897, 23.44], [3.813, 5.897, 23.44], [5.522, 8.792, 20.162], [9.063, 7.046, 23.861], [5.562, 9.851, 23.793], [8.475, 9.992, 15.51], [2.061, 4.605, 23.815], [5.564, 3.229, 22.347], [0.419, 8.668, 18.349], [9.0, 0.81, 19.848], [5.575, 0.785, 19.832], [0.313, 5.896, 23.439], [3.727, 6.188, 18.022], [3.811, 4.637, 21.861], [0.314, 0.64, 23.429], [3.695, 1.062, 18.178], [0.279, 3.388, 18.182], [2.279, 4.626, 15.756], [0.312, 4.638, 21.859], [5.563, 4.605, 23.814], [7.314, 4.639, 21.86], [2.075, 8.746, 20.244], [0.314, 2.115, 22.05], [9.066, 9.85, 23.794], [2.062, 7.046, 23.859], [3.642, 8.794, 18.217], [3.814, 7.36, 22.044], [0.312, 7.36, 22.042], [9.064, 8.476, 22.326], [5.613, 5.991, 19.822], [0.738, 6.056, 17.844], [2.065, 3.229, 22.346], [9.064, 1.789, 23.868], [7.313, 7.36, 22.043], [7.315, 2.115, 22.052], [9.097, 8.78, 20.218], [10.193, 8.596, 14.081], [0.364, 4.783, 19.692], [5.566, 1.789, 23.868], [2.064, 9.852, 23.794], [9.194, 5.968, 19.817], [7.476, 6.184, 17.951], [3.809, 9.885, 21.841], [1.508, 4.145, 12.382], [7.196, 0.637, 16.158], [1.968, 0.781, 19.977], [2.124, 9.221, 13.545], [7.297, 0.861, 17.952], [7.411, 8.775, 18.297], [4.383, 4.542, 15.881], [1.451, 7.362, 15.441], [9.317, 7.715, 16.578], [5.53, 7.562, 18.254], [9.178, 1.902, 12.008], [5.735, 10.005, 16.126], [5.657, 7.474, 13.749], [5.56, 2.481, 16.354], [0.964, 5.66, 16.069], [0.03, 9.617, 16.384], [8.498, 9.019, 14.021], [5.038, 3.492, 13.769], [9.13, 3.466, 20.155], [4.887, 6.664, 15.037], [8.201, 6.087, 15.736], [9.998, 5.094, 15.408]]}, "structure_after_r2SCAN": {"cell_angstrom": [10.5, 10.5, 29.0], "elements": "Si O O O O Si O Si O O O O O O O O Si O O O O Si Si O Si Si Si Si O O O O O O O O O Si O O O Si Si O O O Si O Si Si Si Si O O Si O O O O O O O Si Si O O Si Si O Si O O O O O O O Hf O O O O O O Hf Hf Hf Hf Hf Hf Hf O O Hf Hf Hf Hf Hf Hf Hf Hf Hf Hf O O O O O Hf O O O Hf O O Hf O O O O O O O O O O O O O Hf O O Hf O O O O O Hf O O O O O O Ge O O O O Dy O O Dy O O Ge O Ge Dy Ge O O O Dy O", "tags": "0000011001100101111111111000100010000001101111100111010010010100111111102211121211121211122221211111122122122111212211122212221222112222111221121111111111111111111111", "positions_angstrom": [[9.438, 1.567, 7.268], [3.667, 6.087, 7.427], [10.252, 8.343, 5.647], [7.912, 2.169, 7.42], [0.241, 3.894, 8.549], [1.307, 8.114, 13.631], [1.788, 0.312, 15.374], [0.986, 3.529, 7.175], [6.335, 0.138, 7.182], [8.003, 4.121, 13.011], [3.412, 6.165, 11.415], [3.45, 8.221, 8.95], [4.907, 9.695, 5.29], [1.27, 2.201, 10.575], [9.073, 8.654, 8.146], [3.568, 2.624, 11.655], [1.877, 5.745, 11.62], [5.829, 1.909, 9.053], [1.219, 5.836, 10.13], [4.004, 0.732, 14.054], [5.828, 6.807, 12.103], [4.964, 6.003, 11.012], [6.785, 1.984, 10.329], [1.256, 6.886, 12.598], [10.384, 5.078, 9.604], [6.342, 1.71, 7.537], [2.511, 9.424, 8.36], [1.383, 8.343, 5.851], [7.673, 7.695, 13.899], [2.467, 2.821, 7.298], [5.47, 8.047, 7.231], [5.261, 2.635, 6.721], [7.68, 3.334, 10.347], [9.355, 0.16, 6.487], [1.267, 4.969, 6.501], [10.402, 2.577, 6.412], [9.43, 6.233, 8.887], [3.481, 10.419, 5.702], [10.253, 1.352, 8.662], [1.858, 10.35, 9.468], [5.289, 6.509, 9.487], [2.72, 5.62, 6.181], [2.43, 0.369, 13.932], [9.74, 4.552, 10.983], [5.316, 4.444, 11.138], [8.498, 2.151, 15.803], [2.003, 2.673, 11.94], [7.583, 8.795, 5.902], [6.082, 9.27, 6.367], [4.969, 3.211, 12.137], [5.394, 10.481, 14.327], [9.025, 7.683, 9.405], [2.229, 6.995, 5.417], [7.775, 0.703, 10.275], [9.071, 9.065, 6.558], [2.196, 9.582, 5.132], [0.424, 0.858, 17.701], [1.453, 8.596, 7.457], [3.56, 4.339, 5.514], [8.681, 8.036, 10.833], [3.37, 10.364, 7.342], [10.281, 10.503, 10.905], [4.518, 7.212, 8.239], [3.714, 2.834, 6.201], [5.379, 9.218, 13.306], [8.207, 10.116, 12.541], [8.876, 0.561, 11.458], [8.647, 3.569, 11.643], [1.699, 1.557, 13.072], [0.683, 0.872, 9.889], [5.99, 2.007, 11.731], [3.457, 1.497, 5.271], [0.514, 9.901, 21.511], [4.018, 2.127, 21.719], [7.496, 3.404, 18.1], [6.653, 1.014, 14.088], [6.743, 4.597, 15.584], [7.517, 0.655, 23.1], [5.654, 3.52, 19.857], [7.513, 9.901, 21.513], [4.032, 3.584, 17.745], [2.284, 6.011, 19.684], [2.288, 3.447, 19.774], [5.765, 7.062, 23.531], [9.219, 2.254, 18.076], [4.016, 0.653, 23.098], [7.091, 3.061, 14.509], [7.545, 4.923, 19.36], [0.435, 10.146, 19.466], [2.265, 8.492, 21.995], [9.266, 3.245, 22.015], [9.264, 4.619, 23.484], [2.267, 1.805, 23.535], [9.194, 7.53, 18.141], [5.766, 8.492, 21.995], [7.46, 10.085, 19.438], [2.196, 2.121, 18.197], [5.667, 2.237, 18.169], [4.078, 4.908, 19.359], [2.355, 7.462, 18.292], [4.007, 10.12, 19.394], [7.515, 5.912, 23.11], [4.015, 5.912, 23.109], [5.718, 8.786, 19.804], [9.265, 7.061, 23.53], [5.764, 9.866, 23.462], [8.594, 10.093, 15.345], [2.263, 4.619, 23.484], [5.766, 3.244, 22.016], [0.604, 8.68, 18.014], [9.208, 0.819, 19.564], [5.776, 0.78, 19.595], [0.515, 5.911, 23.108], [3.908, 6.182, 17.624], [4.013, 4.652, 21.53], [0.516, 0.655, 23.098], [3.908, 1.074, 17.924], [0.487, 3.398, 17.848], [2.456, 4.891, 15.29], [0.514, 4.653, 21.529], [5.765, 4.62, 23.484], [7.516, 4.654, 21.529], [2.28, 8.744, 19.905], [0.516, 2.13, 21.72], [9.268, 9.864, 23.463], [2.264, 7.061, 23.529], [3.832, 8.794, 17.876], [4.016, 7.375, 21.714], [0.514, 7.375, 21.712], [9.266, 8.491, 21.996], [5.805, 6.006, 19.398], [0.901, 6.1, 17.485], [2.267, 3.244, 22.015], [9.266, 1.804, 23.537], [7.515, 7.375, 21.712], [7.517, 2.13, 21.721], [9.287, 8.772, 19.88], [10.356, 8.867, 13.784], [0.561, 4.783, 19.358], [5.768, 1.804, 23.538], [2.266, 9.866, 23.464], [9.416, 5.986, 19.486], [7.713, 6.174, 17.611], [4.011, 9.9, 21.51], [1.672, 4.248, 12.237], [7.242, 0.746, 15.958], [2.144, 0.776, 19.659], [2.286, 9.351, 13.245], [7.508, 0.843, 17.74], [7.618, 8.765, 17.953], [4.494, 4.772, 15.758], [1.557, 7.552, 15.164], [9.468, 7.721, 16.193], [5.73, 7.595, 17.793], [9.185, 2.064, 12.033], [5.889, 9.955, 15.811], [5.872, 7.599, 13.637], [5.915, 2.149, 16.158], [1.076, 5.809, 15.694], [0.18, 9.685, 16.103], [8.636, 9.152, 13.863], [5.138, 3.58, 13.698], [9.353, 3.489, 19.826], [5.35, 6.849, 15.096], [8.282, 6.082, 15.375], [10.14, 5.201, 15.017]]}, "notes_on_the_results": {"known_limit": "Where our DFT code holds a lanthanide's 4f shell in the core, it uses pslibrary's PAW files with an added f projector. That projector was set by agreement with VASP, so a repeat in VASP isn't wholly independent. "}, "run_times": ["melt and quench of 2 cells with the learned potential PET-MAD, 64 runs (166 atoms): 1,964 to 5,375 s each on 4 vCPUs (AMD EPYC, Intel Xeon).", "r²SCAN relaxation in our DFT code, 128 runs (166 atoms): 105 to 1,311 s each on 16 vCPUs (AMD EPYC, Intel Xeon).", "HSE06 single point in our DFT code, 4 runs (166 atoms): 472 to 553 s each on 16 vCPUs (AMD EPYC)."]}